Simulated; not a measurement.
{"material": "amorphous SiO₂/largely crystalline HfO₂ with an oxide layer of 50% Ag and 50% Ba", "family": "dipole layers between amorphous silica and largely crystalline hafnia", "design": {"dopant": "Ag", "codopant": "Ba", "share": 50}, "added_cations_1e14_per_cm2": {"Ag": 3.63, "Ba": 3.63}, "method": "Learned potentials made this structure. NEP89 quenched the two films, and PET-MAD relaxed them, and then, with every mass set to 25 u, melted the middle of the stack at 5000 K, held it at 3200 K for 4.5 ps, cooled it to 1400 K in 9 ps and then to 100 K, and relaxed it. r²SCAN at 500 eV (PAW, Γ point, dipole correction) then relaxed it for up to 12 steps, towards 0.12 eV/Å. Atoms tagged 0 stayed where the potentials put them, and those tagged 2 moved as one body. The undoped stacks' and crystalline oxides' values were calculated beforehand in the DFT code, with the same PAW files. A threshold shift is the vacuum step of a blank, which is the same stack with a layer of HfO₂, less this stack's.", "check_against_measurements": "This method missed its check: for six elements, differences between mean shifts were 0.32 V off, where 0.25 was allowed and predicting no change gives 0.44. That supports a large change's direction, and not its size. The other quantities are unchecked. No measured shift was compared for Ag. No measured shift was compared for Ba.", "limits": "There is no silicon channel, gate metal or fixed charge, and the layer was put at the interface by hand. The potentials have no explicit long-range electrostatics. PET-MAD's energies favour large dipoles more than r²SCAN's do, so it probably exaggerates differences between layers. The slab's free faces can set its gap. The melt's height is fixed by an assumed volume for each oxide, which the added thickness mostly repeats.", "note": "This is one small glass. Its step scatters from glass to glass by 0.6 to 1.2 V, depending on the layer, so only the mean of many is a prediction. A state's shares are as the DFT code divides it among the atoms, and another division would give other shares.", "zero_of_the_shifts": "The blank only adds HfO₂ to HfO₂, which should shift nothing, yet its vacuum step lies 0.26 ± 0.05 V from that of the stack with no layer, for an unknown cause. So the zero of these shifts is unsure by about that much, and those from the blank were mostly more negative than the measured ones.", "threshold_shift_of_all_cells_V": {"mean": -1.157, "standard_error": 0.089, "cells": 121, "mean_from_the_stack_with_no_layer": -0.899}, "r2SCAN": {"vacuum_step_hafnia_less_silica_eV": 0.707, "slab_gap_eV": 2.421, "highest_filled_state_shares": {"Si": 0.01, "O": 0.44, "Hf": 0.02, "Ba": 0.0, "Ag": 0.53}, "lowest_empty_state_shares": {"Si": 0.06, "O": 0.48, "Hf": 0.02, "Ba": 0.04, "Ag": 0.4}, "threshold_shift_V": -2.333, "largest_force_left_eV_per_angstrom": 0.094, "dopants": {"Ag": {"effective_coordination_number": 2.53, "oxygen_bond_angstrom": 2.198, "share_of_its_oxygens_on_Si": 0.5, "share_of_its_oxygens_on_Hf": 0.5}, "Ba": {"effective_coordination_number": 5.17, "oxygen_bond_angstrom": 2.705, "share_of_its_oxygens_on_Si": 0.5, "share_of_its_oxygens_on_Hf": 0.61}}, "Si_O_Si_bridges": 44, "oxygens_on_one_Si": 8, "O_O_bonds": 0}, "structure_from_the_learned_potentials": {"cell_angstrom": [10.5, 10.5, 29.0], "elements": "Si Si O O Si O O Si O Si Si Si O O O O Si Si O O O O Si O O O O O Si O Si O O O O O Si O Si O Si O O O O O O O O O Si O Si Si Si Si O Si O O O O O Si Si O O O O O O Si O O O O O O Hf O O O O O Hf O O Hf O Hf O O Hf O O O Hf Hf O Hf Hf O O Hf O O O O Hf Hf O Hf Hf Hf O O O O Hf O O O O O O O Hf O Hf Hf O O Hf O O O O Hf Hf Hf O Hf O O O Ba Ba O Ag Ag Ba Ba Ag O O O Ag O", "tags": "10011110111001011101001010100101101010011100011111101000111000010011101011221221211222222111112112122221121222212121111222111111212221212121112211111111111111", "positions_angstrom": [[6.208, 3.539, 11.7], [10.06, 7.42, 6.255], [2.42, 7.739, 7.393], [3.543, 8.04, 9.716], [0.12, 9.904, 16.272], [0.8, 3.35, 9.555], [6.751, 4.544, 10.55], [6.4, 3.985, 6.801], [6.473, 10.391, 10.798], [1.205, 10.024, 11.894], [8.998, 4.084, 12.928], [7.18, 6.887, 5.949], [9.618, 8.591, 7.307], [5.559, 0.092, 13.387], [2.889, 2.609, 8.318], [0.534, 9.177, 9.234], [0.853, 3.951, 11.038], [7.829, 3.92, 9.503], [6.654, 5.325, 5.859], [8.811, 5.604, 12.269], [2.307, 5.9, 5.598], [6.117, 7.909, 5.218], [3.652, 4.749, 11.457], [0.992, 3.598, 6.792], [4.093, 4.405, 9.948], [8.722, 7.001, 5.389], [9.339, 7.426, 10.364], [6.251, 1.048, 8.365], [8.091, 9.01, 7.672], [5.666, 2.226, 10.932], [3.432, 8.661, 8.244], [1.779, 0.421, 10.627], [1.281, 0.243, 13.279], [0.709, 1.144, 8.239], [7.467, 3.398, 12.774], [4.889, 4.062, 7.371], [9.553, 5.942, 10.845], [2.571, 5.163, 8.072], [4.986, 8.916, 5.843], [0.624, 5.578, 11.069], [1.46, 10.492, 9.086], [7.132, 8.514, 12.583], [0.806, 8.001, 5.351], [0.138, 6.085, 7.016], [6.625, 2.439, 6.22], [4.663, 8.637, 11.963], [7.926, 2.302, 9.82], [9.572, 4.16, 14.387], [10.172, 3.309, 11.996], [9.128, 4.829, 9.756], [3.395, 7.916, 11.312], [2.778, 10.134, 8.236], [9.657, 8.973, 10.064], [1.266, 2.675, 8.126], [3.678, 4.028, 8.438], [6.469, 0.862, 6.741], [3.407, 6.322, 11.725], [5.999, 9.604, 12.208], [4.923, 4.278, 12.407], [7.447, 4.266, 8.001], [7.717, 10.283, 6.684], [4.834, 8.659, 7.449], [3.55, 8.438, 5.157], [6.596, 1.264, 9.953], [1.484, 5.181, 6.846], [7.299, 7.582, 7.434], [2.312, 3.853, 11.814], [8.354, 9.501, 9.221], [10.082, 9.699, 11.48], [5.354, 0.035, 5.816], [1.999, 8.558, 11.863], [2.321, 7.546, 5.779], [2.336, 8.079, 20.132], [5.817, 4.709, 16.26], [3.549, 4.417, 23.792], [5.994, 7.912, 23.84], [10.236, 4.393, 19.923], [6.314, 6.16, 22.028], [7.43, 0.912, 22.308], [2.493, 4.241, 20.06], [3.593, 6.157, 21.832], [0.789, 8.46, 16.021], [2.898, 7.277, 17.441], [8.847, 9.659, 21.831], [7.431, 4.411, 22.314], [8.801, 7.912, 23.789], [3.548, 0.913, 23.783], [2.182, 7.909, 22.31], [5.989, 0.907, 23.833], [1.304, 4.276, 18.45], [7.686, 0.968, 20.192], [9.387, 10.43, 15.38], [8.965, 9.686, 19.702], [10.161, 8.003, 19.768], [8.795, 0.914, 23.784], [2.416, 9.836, 18.171], [1.291, 8.0, 18.38], [10.095, 6.16, 23.417], [0.429, 6.13, 18.192], [2.182, 4.411, 22.314], [4.847, 9.658, 23.412], [6.312, 2.662, 22.026], [1.067, 9.66, 22.03], [6.707, 4.509, 18.199], [2.38, 0.929, 20.204], [5.993, 4.407, 23.843], [3.834, 6.562, 14.936], [8.841, 2.665, 21.832], [4.844, 6.158, 23.419], [2.179, 0.912, 22.312], [3.592, 2.668, 21.833], [9.242, 6.168, 19.708], [7.434, 7.909, 22.313], [3.722, 2.582, 19.761], [1.063, 6.159, 22.023], [10.297, 9.754, 17.913], [7.774, 2.62, 18.087], [8.027, 6.134, 18.082], [9.088, 2.686, 19.683], [8.799, 4.417, 23.79], [3.595, 9.657, 21.827], [1.062, 2.66, 22.022], [5.006, 8.882, 18.676], [7.647, 7.883, 20.13], [5.343, 3.135, 18.786], [2.372, 4.685, 16.668], [1.178, 1.0, 18.443], [7.538, 9.765, 18.252], [10.094, 9.659, 23.419], [4.034, 5.824, 16.736], [0.744, 7.908, 23.839], [0.738, 0.912, 23.841], [4.844, 2.66, 23.418], [6.128, 7.75, 16.316], [0.742, 4.408, 23.84], [7.68, 4.419, 20.093], [3.551, 7.911, 23.782], [3.624, 9.651, 19.769], [10.093, 2.66, 23.416], [6.519, 7.728, 18.313], [2.572, 2.459, 18.132], [6.423, 1.054, 18.472], [6.318, 9.658, 22.02], [8.841, 6.162, 21.831], [5.586, 0.722, 16.675], [3.899, 9.413, 15.892], [6.266, 6.449, 14.056], [1.198, 0.629, 16.329], [7.673, 9.14, 15.882], [8.777, 9.608, 13.447], [1.228, 6.33, 14.867], [1.015, 2.336, 14.572], [5.34, 2.692, 16.03], [10.177, 0.898, 19.85], [4.893, 0.827, 19.748], [5.36, 6.036, 18.462], [7.037, 1.071, 14.628], [0.036, 2.726, 18.07]]}, "structure_after_r2SCAN": {"cell_angstrom": [10.5, 10.5, 29.0], "elements": "Si Si O O Si O O Si O Si Si Si O O O O Si Si O O O O Si O O O O O Si O Si O O O O O Si O Si O Si O O O O O O O O O Si O Si Si Si Si O Si O O O O O Si Si O O O O O O Si O O O O O O Hf O O O O O Hf O O Hf O Hf O O Hf O O O Hf Hf O Hf Hf O O Hf O O O O Hf Hf O Hf Hf Hf O O O O Hf O O O O O O O Hf O Hf Hf O O Hf O O O O Hf Hf Hf O Hf O O O Ba Ba O Ag Ag Ba Ba Ag O O O Ag O", "tags": "10011110111001011101001010100101101010011100011111101000111000010011101011221221211222222111112112122221121222212121111222111111212221212121112211111111111111", "positions_angstrom": [[6.226, 3.568, 11.715], [10.06, 7.42, 6.255], [2.42, 7.739, 7.393], [3.538, 8.052, 9.71], [-0.123, 10.216, 16.129], [0.79, 3.363, 9.536], [6.76, 4.562, 10.551], [6.4, 3.985, 6.801], [6.427, 10.396, 10.724], [1.237, 10.101, 11.906], [9.022, 4.111, 12.935], [7.18, 6.887, 5.949], [9.618, 8.591, 7.307], [5.55, 0.092, 13.307], [2.889, 2.609, 8.318], [0.545, 9.187, 9.221], [0.853, 3.965, 11.02], [7.838, 3.94, 9.509], [6.654, 5.325, 5.859], [8.836, 5.623, 12.262], [2.307, 5.9, 5.598], [6.117, 7.909, 5.218], [3.653, 4.761, 11.436], [0.992, 3.598, 6.792], [4.114, 4.411, 9.931], [8.722, 7.001, 5.389], [9.375, 7.46, 10.384], [6.251, 1.048, 8.365], [8.091, 9.01, 7.672], [5.689, 2.255, 10.937], [3.432, 8.661, 8.244], [1.809, 0.459, 10.608], [1.348, 0.356, 13.268], [0.709, 1.144, 8.239], [7.493, 3.421, 12.77], [4.889, 4.062, 7.371], [9.565, 5.966, 10.841], [2.571, 5.163, 8.072], [4.986, 8.916, 5.843], [0.638, 5.588, 11.024], [1.468, 10.502, 9.091], [7.161, 8.526, 12.42], [0.806, 8.001, 5.351], [0.138, 6.085, 7.016], [6.625, 2.439, 6.22], [4.68, 8.594, 11.949], [7.935, 2.317, 9.804], [9.642, 4.211, 14.37], [10.174, 3.333, 11.972], [9.122, 4.875, 9.73], [3.382, 7.93, 11.313], [2.778, 10.134, 8.236], [9.68, 9.004, 10.077], [1.266, 2.675, 8.126], [3.678, 4.028, 8.438], [6.469, 0.862, 6.741], [3.392, 6.328, 11.674], [5.998, 9.605, 12.143], [4.917, 4.295, 12.393], [7.447, 4.266, 8.001], [7.717, 10.283, 6.684], [4.834, 8.659, 7.449], [3.55, 8.438, 5.157], [6.597, 1.291, 9.951], [1.484, 5.181, 6.846], [7.299, 7.582, 7.434], [2.322, 3.85, 11.77], [8.37, 9.503, 9.214], [10.118, 9.77, 11.461], [5.354, 0.035, 5.816], [2.011, 8.616, 11.862], [2.321, 7.546, 5.779], [2.072, 8.366, 19.947], [5.576, 4.964, 16.067], [3.274, 4.717, 23.616], [5.719, 8.211, 23.663], [9.955, 4.698, 19.761], [6.039, 6.46, 21.851], [7.156, 1.212, 22.131], [2.223, 4.537, 19.873], [3.318, 6.456, 21.655], [0.566, 8.784, 15.892], [2.589, 7.468, 17.243], [8.573, 9.959, 21.654], [7.156, 4.711, 22.137], [8.527, 8.212, 23.612], [3.273, 1.212, 23.606], [1.907, 8.209, 22.133], [5.714, 1.207, 23.656], [1.004, 4.551, 18.305], [7.404, 1.276, 20.001], [9.132, 10.674, 15.222], [8.685, 9.977, 19.528], [9.889, 8.29, 19.576], [8.52, 1.214, 23.608], [2.139, 10.105, 17.994], [1.03, 8.28, 18.221], [9.821, 6.459, 23.24], [0.138, 6.406, 17.966], [1.907, 4.711, 22.137], [4.572, 9.957, 23.235], [6.038, 2.962, 21.849], [0.793, 9.96, 21.853], [6.454, 4.782, 18.04], [2.11, 1.216, 20.026], [5.718, 4.706, 23.667], [3.584, 6.742, 14.794], [8.566, 2.965, 21.655], [4.57, 6.458, 23.243], [1.904, 1.211, 22.135], [3.317, 2.967, 21.656], [8.961, 6.465, 19.537], [7.159, 8.209, 22.136], [3.45, 2.872, 19.584], [0.788, 6.459, 21.846], [10.014, 10.071, 17.754], [7.5, 2.912, 17.902], [7.754, 6.418, 17.901], [8.808, 2.97, 19.524], [8.525, 4.717, 23.613], [3.32, 9.957, 21.65], [0.787, 2.96, 21.846], [4.693, 9.127, 18.478], [7.372, 8.165, 19.945], [5.048, 3.438, 18.581], [2.075, 4.872, 16.468], [0.894, 1.285, 18.309], [7.249, 10.05, 18.085], [9.82, 9.959, 23.242], [3.738, 6.004, 16.581], [0.469, 8.207, 23.663], [0.463, 1.211, 23.664], [4.569, 2.96, 23.242], [5.919, 8.026, 16.156], [0.468, 4.707, 23.663], [7.399, 4.713, 19.913], [3.276, 8.21, 23.605], [3.349, 9.945, 19.595], [9.818, 2.96, 23.24], [6.229, 7.992, 18.163], [2.288, 2.743, 17.965], [6.158, 1.339, 18.28], [6.043, 9.958, 21.843], [8.566, 6.462, 21.654], [5.34, 0.999, 16.462], [3.673, 9.581, 15.749], [6.026, 6.645, 13.974], [0.922, 0.956, 16.191], [7.514, 9.313, 15.751], [8.715, 9.646, 13.368], [0.807, 6.534, 14.956], [1.304, 2.641, 14.51], [5.173, 2.948, 15.796], [9.899, 1.177, 19.712], [4.612, 1.112, 19.521], [5.081, 6.295, 18.269], [6.945, 1.234, 14.539], [-0.254, 3.001, 17.948]]}, "run_times": ["melt and quench of 2 cells with the learned potential PET-MAD, 64 runs (158 atoms): 1,926 to 5,491 s each on 4 vCPUs (AMD EPYC, Intel Xeon).", "r²SCAN relaxation, 122 runs (158 atoms): 113 to 1,238 s each on 16 vCPUs (AMD EPYC, Intel Xeon).", "HSE06 single point, 3 runs (158 atoms): 436 to 869 s each on 16 vCPUs (AMD EPYC, Intel Xeon)."]}